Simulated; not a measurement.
{"formula": "AlSnPo", "space_group": "R-3m", "property": "relaxed structure and formation energy", "method": {"name": "r²SCAN+rVV10", "program": "our DFT code", "known_error": "On layered crystals in our tests, it missed measured formation enthalpies by 0.08 eV per atom and volumes by 1.9% on average."}, "notes": ["The values with spin–orbit coupling rest on a further run, with no atom moved. All the others leave it out. In our tests on six compounds, our DFT code and VASP differed by 0.01 eV per atom on average in the coupling's effect on the formation energy.", "The hull is built from a list of measured and predicted phases of these elements, in the same method. Most of those were relaxed by a learned potential and then loosely by DFT, which in a few left the potential's cell as it was.", "Without spin–orbit coupling, which lowers free atoms of Tl, Pb, Bi and Po, the cohesive energy is too high.", "The density takes Po's mass number as 209.", "Our list of phases has no other structure of this formula, so none was compared.", "Nearly all the compounds of Po from which the hull is built are copies of like elements' compounds, so a missing competing phase is likelier than usual.", "Polonium has no stable isotope, so this crystal is radioactive."], "caution": "Some of these results are doubtful; see the notes after them.", "values": {"formation_energy_eV_per_atom": -0.13, "energy_above_hull_meV_per_atom": 23, "cohesive_energy_eV_per_atom": 3.35, "band_gap_eV": 0.0, "states_at_fermi_level_per_eV_per_atom": 0.007, "unenhanced_sommerfeld_coefficient_mJ_per_K2_per_mol_of_atoms": 0.017, "density_g_per_cm3": 5.75, "volume_Å3_per_atom": 34.13, "magnetic_order": "none", "formation_energy_with_spin_orbit_eV_per_atom": -0.066, "band_gap_with_spin_orbit_eV": 0.0, "states_at_fermi_level_with_spin_orbit_per_eV_per_atom": 0.0, "dimensions_of_bonding": 2, "is_polar": false, "nearest_neighbours_Å": {"Al–Sn": 2.64, "Al–Po": 2.82}, "neighbours": {"Al": "1 Sn at 2.64 Å and 3 Po at 2.82 Å", "Sn": "1 Al at 2.64 Å and 3 Sn at 2.75 Å", "Po": "3 Al at 2.82 Å"}, "lowest_mixture_of_other_formulas": [{"formula": "Al6SnPo10", "space_group": "P3_121", "share_of_atoms": 0.567, "formation_energy_eV_per_atom": -0.269, "structure_is_by_analogy": true}, {"formula": "Sn", "share_of_atoms": 0.3}, {"formula": "Al", "share_of_atoms": 0.133}], "energy_above_that_mixture_meV_per_atom": 23}, "structure": {"cell": {"a": 4.374, "c": 37.08}, "sites": [["Al", "6c", 0, 0, 0.2525], ["Sn", "6c", 0, 0, 0.1814], ["Po", "6c", 0, 0, 0.3804]], "relaxed_in": "r²SCAN+rVV10", "before_relaxation": {"source": "a guess, made by putting other elements into a structure that learned potentials had estimated from like compounds, and scaling its cell", "space_group": "R-3m", "cell": {"a": 4.502, "c": 39.8}, "sites": [["Al", "6c", 0, 0, 0.2445], ["Sn", "6c", 0, 0, 0.1777], ["Po", "6c", 0, 0, 0.3859]]}}, "notes_on_the_results": {"notes": ["DFT reaches this structure both by itself and after a learned potential has taken the relaxation's first steps. No distortion of lower symmetry was looked for, except any that an order of spins or orbitals brings, so the crystal may be unstable against one.", "The states at the Fermi level are averaged over about 0.1 eV. The mesh of k-points doesn't resolve so few, so they and the Sommerfeld coefficient are only rough.", "The strongest bonds, judged by their lengths, form layers, and the shortest contact between those is Po–Po at 4.31 Å.", "The formation energy is relative to fcc Al, grey Sn and simple cubic Po.", "No moments survive from a start with parallel spins.", "Any gap is under 0.05 eV, as the valence and conduction bands touch or nearly do.", "With spin–orbit coupling it has no gap, as the valence and conduction bands touch. Without it there is none, as they touch.", "Its bands, in r²SCAN+rVV10, touch or overlap only slightly, and that functional can close a real gap."]}, "run_times": {"relaxation_and_ground_state": ["The learned potential PET-MAD, first guess at the structure, which DFT may not use (6 atoms): 14 s on 4 vCPUs (AMD EPYC).", "Our DFT code, r²SCAN+rVV10 single point, 2 runs (6 atoms, spin-polarised): 42 s (64 k-points) and 43 s (49 k-points) on 4 vCPUs (Intel Xeon).", "Our DFT code, r²SCAN+rVV10 relaxation, 3 runs (6 atoms): from 94 s (64 k-points, 8 steps) to 3.7 min (100 k-points, 14 steps) on 4 vCPUs (Intel Xeon), summing to 7.4 min.", "Our DFT code, r²SCAN+rVV10 relaxation (6 atoms, 196 k-points, 5 steps): 22 s on 16 vCPUs (Intel Xeon).", "Our DFT code, r²SCAN+rVV10 single point with band energies, 3 runs (6 atoms, 98 k-points): from 17 s (bands at 12 k-points) to 27 s (bands at 88 k-points) on 4 vCPUs (Intel Xeon), summing to 62 s.", "Our DFT code, r²SCAN+rVV10 single point with band energies (6 atoms, 98 k-points, bands at 438 k-points): 36 s on 16 vCPUs (Intel Xeon).", "Our DFT code, r²SCAN+rVV10 single point with density of states (6 atoms, 100 k-points, 800-point k-mesh for the density of states): 18 s on 4 vCPUs (Intel Xeon).", "Our DFT code, r²SCAN+rVV10+SOC single point with density of states (6 atoms, 100 k-points, 800-point k-mesh for the density of states): 53 s on 16 vCPUs (Intel Xeon).", "Our DFT code, r²SCAN+rVV10+SOC single point with band energies (6 atoms, 100 k-points, bands at 10 k-points): 24 s on 16 vCPUs (Intel Xeon).", "Together these used 78 vCPU-minutes."]}}